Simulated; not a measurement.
{"formula": "CsMgVCl6", "space_group": "C2", "property": "band gap", "method": {"name": "HSE06, without phonons or spin–orbit coupling", "program": "dft", "known_error": "In our tests on 44 magnetic insulators of 3d metals, HSE06 missed the measured gap, mostly an edge of absorption, by 0.7 eV on average, and was usually too wide."}, "notes": ["Excitations within a partly filled d shell can absorb light far below this gap.", "Coordinates of k are in the reciprocal axes of the conventional cell.", "The remaining notes are on the crystal's structure and ground state.", "The crystal's structure is within 0.1 Å of space group P312.", "r²SCAN+U+rVV10 can choose the wrong magnetic order, or give one to a crystal that really has none.", "With a U, an order of the d orbitals can distort a crystal far more than it really does."], "caution": "The crystal's structure or ground state is in some doubt; see the notes after the results.", "structure": {"cell": {"a": 6.331, "b": 10.96, "c": 7.772, "beta": 90.28}, "sites": [["Cs", "2a", 0, 0, 0], ["Mg", "2b", 0, 0.333, 0.5], ["V", "2b", 0, 0.6673, 0.5], ["Cl", "4c", 0.1264, 0.505, 0.681], ["Cl", "4c", 0.1754, 0.8121, 0.6788], ["Cl", "4c", 0.1909, 0.1799, 0.6778]], "relaxed_in": "r²SCAN+U+rVV10 (U = 1 eV on V)", "starting_structure": "a calculated one from the Alexandria database"}, "values": {"band_gap_eV": 3.01, "gap_type": "direct", "valence_top_at": "zone-boundary point k = (0, 1, 0)", "conduction_bottom_at": "zone-boundary point k = (0, 1, 0)", "least_direct_gap_eV": 3.01, "sizes_of_the_largest_moments_within_atomic_spheres_μB": {"V": 1.75}}, "ground_state": {"method": "r²SCAN+U+rVV10", "program": "dft", "energy_above_hull_meV_per_atom": 35, "band_gap_eV": 1.56, "magnetic_order": "ferromagnetic", "kind_of_order_is_decided_in_this_method": false}, "notes_on_the_results": {"notes": ["Both edges belong to the majority spin.", "The valence bands are as high at the zone-boundary point k = (0.5, 0.5, −0.5), to within 0.01 eV.", "The remaining notes are on the crystal's structure and ground state.", "The crystal's relaxation began in space group P312 with 9 atoms in the primitive cell, and didn't keep that symmetry.", "The magnetic order is undecided, since the lowest states are too close to rank with confidence.", "The gap depends on the order: in r²SCAN+U+rVV10 and on the same k-points, another state, with opposed spins and no net moment, has a gap that is 0.08 eV wider."]}, "run_times": {"this_property": ["HSE06 single point with band energies (9 atoms, 24 k-points, bands at 2 k-points, spin-polarised): 60 s on 16 vCPUs (Intel Xeon)."]}}